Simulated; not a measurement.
{"series": "Permittivity and gap: perovskite BaTiO₃ with 2 M for Ti and 1 Ba vacancy in 8 formula units, in the lowest arrangement found, stress-free", "what_changes": "M", "about": "These values are gathered from the members' own records, and the series may have further members that aren't given here. A pair of members is compared in the methods that have both. The methods disagree on it if two put it in opposite orders, each by more than any stated margin, and it's otherwise too close to tell if one is within that margin. Signs are counted likewise. A percentage is null where the mean size is within the margin. Agreement between methods doesn't show that they're right.", "quantities": [{"quantity": "1000 over the mean static permittivity", "methods_and_checks": ["DFT in VASP at 0 K, in small ordered cells, from structures that the learned potential PET-MAD proposed. Each functional has its own relaxations. A ferroelectric cell's permittivity is that of one frozen domain. So a dopant or strain that makes it more polar can lower it here, and yet raise it at room temperature, by bringing the Curie point nearer. No such permittivity has a check against measurements. Of the checks against measurements that bear on such cells, r²SCAN+rVV10 passed 2 and missed 3, as the members' records say. It missed the check of changes with doping and alloying. A doped cell is one arrangement in one shape of cell, either of which can decide the sign of a change."], "members": [{"member": "Nb", "note": "By formal charges, its ions' shifts give a polarisation in µC/cm² of 14.9 in r²SCAN+rVV10, 15.5 in PBEsol and 13.7 in the LDA. Its own record lists a doubt.", "r²SCAN+rVV10": 12.1, "PBEsol": 11.3, "LDA": 8.8}, {"member": "Ta", "note": "By formal charges, its ions' shifts give a polarisation in µC/cm² of 17.3 in r²SCAN+rVV10, 16.9 in PBEsol and 13.7 in the LDA. Its own record lists a doubt.", "r²SCAN+rVV10": 10.8, "PBEsol": 11.0, "LDA": 12.1}], "agreement": {"margin": 0.4, "all methods": {"on_each_member's_sign": {"agree": 2, "disagree": 0}, "on_each_pair's_order": {"agree": 0, "disagree": 1}}, "PBEsol against r²SCAN+rVV10": {"on_each_member's_sign": {"agree": 2, "disagree": 0}, "on_each_pair's_order": {"agree": 0, "disagree": 0, "too_close_to_tell": 1}, "mean_difference": -0.3, "mean_absolute_difference_as_percent_of_the_mean_size": 4.4, "mean_absolute_difference_in_changes_between_members_as_percent_of_their_mean_size": 76.9}, "LDA against r²SCAN+rVV10": {"on_each_member's_sign": {"agree": 2, "disagree": 0}, "on_each_pair's_order": {"agree": 0, "disagree": 1}, "mean_difference": -1.0, "mean_absolute_difference_as_percent_of_the_mean_size": 20.1, "mean_absolute_difference_in_changes_between_members_as_percent_of_their_mean_size": 353.8}}}, {"quantity": "the permittivity between fields of ±1 MV/cm along the most polarisable axis", "methods_and_checks": ["DFT in VASP at 0 K, in small ordered cells, from structures that the learned potential PET-MAD proposed. Each functional has its own relaxations. Of the checks against measurements that bear on such cells, r²SCAN+rVV10 passed none and missed 1, as the members' records say. A doped cell is one arrangement in one shape of cell, either of which can decide the sign of a change."], "members": [{"member": "Nb", "note": "Its own record lists a doubt.", "r²SCAN+rVV10": 95.9, "PBEsol": 96.6, "LDA": 78.9}, {"member": "Ta", "note": "The field switches it in the LDA. Its own record lists a doubt.", "r²SCAN+rVV10": 98.4, "PBEsol": 101.0, "LDA": 194.0}], "agreement": {"margin": 3.0, "all methods": {"on_each_member's_sign": {"agree": 2, "disagree": 0}, "on_each_pair's_order": {"agree": 0, "disagree": 0, "too_close_to_tell": 1}}, "PBEsol against r²SCAN+rVV10": {"on_each_member's_sign": {"agree": 2, "disagree": 0}, "on_each_pair's_order": {"agree": 0, "disagree": 0, "too_close_to_tell": 1}, "mean_difference": 1.65, "mean_absolute_difference_as_percent_of_the_mean_size": 1.7, "mean_absolute_difference_in_changes_between_members_as_percent_of_their_mean_size": null}, "LDA against r²SCAN+rVV10": {"on_each_member's_sign": {"agree": 2, "disagree": 0}, "on_each_pair's_order": {"agree": 0, "disagree": 0, "too_close_to_tell": 1}, "mean_difference": 39.3, "mean_absolute_difference_as_percent_of_the_mean_size": 58.0, "mean_absolute_difference_in_changes_between_members_as_percent_of_their_mean_size": null}}}, {"quantity": "the gap, in eV", "methods_and_checks": ["DFT in VASP at 0 K, in small ordered cells, from structures that the learned potential PET-MAD proposed. Each functional has its own relaxations, but for the hybrids and any G₀W₀, which are on the r²SCAN+rVV10 structures. Of the checks against measurements that bear on such cells, HSE06 passed 1 and missed none, as the members' records say. A doped cell is one arrangement in one shape of cell, either of which can decide the sign of a change."], "members": [{"member": "Nb", "note": "Its own record lists a doubt.", "r²SCAN+rVV10": 2.27, "PBEsol": 1.83, "LDA": 1.71, "HSE06": 3.32, "dielectric-dependent hybrid": 3.37}, {"member": "Ta", "note": "Its own record lists a doubt.", "r²SCAN+rVV10": 2.33, "PBEsol": 1.94, "LDA": 1.87, "HSE06": 3.41, "dielectric-dependent hybrid": 3.46}], "agreement": {"margin": 0.02, "all methods": {"on_each_member's_sign": {"agree": 2, "disagree": 0}, "on_each_pair's_order": {"agree": 1, "disagree": 0}}, "PBEsol against r²SCAN+rVV10": {"on_each_member's_sign": {"agree": 2, "disagree": 0}, "on_each_pair's_order": {"agree": 1, "disagree": 0}, "mean_difference": -0.415, "mean_absolute_difference_as_percent_of_the_mean_size": 18.0, "mean_absolute_difference_in_changes_between_members_as_percent_of_their_mean_size": 83.3}, "LDA against r²SCAN+rVV10": {"on_each_member's_sign": {"agree": 2, "disagree": 0}, "on_each_pair's_order": {"agree": 1, "disagree": 0}, "mean_difference": -0.51, "mean_absolute_difference_as_percent_of_the_mean_size": 22.2, "mean_absolute_difference_in_changes_between_members_as_percent_of_their_mean_size": 166.7}, "HSE06 against r²SCAN+rVV10": {"on_each_member's_sign": {"agree": 2, "disagree": 0}, "on_each_pair's_order": {"agree": 1, "disagree": 0}, "mean_difference": 1.06, "mean_absolute_difference_as_percent_of_the_mean_size": 46.3, "mean_absolute_difference_in_changes_between_members_as_percent_of_their_mean_size": 50.0}, "dielectric-dependent hybrid against r²SCAN+rVV10": {"on_each_member's_sign": {"agree": 2, "disagree": 0}, "on_each_pair's_order": {"agree": 1, "disagree": 0}, "mean_difference": 1.11, "mean_absolute_difference_as_percent_of_the_mean_size": 48.5, "mean_absolute_difference_in_changes_between_members_as_percent_of_their_mean_size": 50.0}}}]}